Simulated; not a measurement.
{"formula": "SrMgF4", "space_group": "Cmc2_1", "property": "point defect", "of": {"defect": "interstitial Mg"}, "method": {"name": "r²SCAN supercell at one k-point, searched from several starting structures in PBEsol, corrected for its size, and set against HSE06's band edges", "program": "VASP 6.6.1, with our DFT code for the band edges and the permittivity, and pydefect 0.10.1 for the correction", "known_error": "This sort of defect wasn't checked systematically, but donors' levels deeper than 0.1 eV were 0.4 eV from measured ones on average, and anion vacancies' 0.6 eV; formation energies were 0.5 eV off for Schottky and Frenkel pairs, nearly all in halides, and a like calculation of neutral oxygen vacancies was 0.8 eV off."}, "notes": ["Charges from +2 to 0 were calculated, in a supercell of 72 atoms whose images lie 10.9 Å apart. There, at one mean-value k-point, away from Γ, VASP relaxed six defect structures with PBEsol, and then, with r²SCAN, the best at each charge that the defect held. A relaxation stops, often at its first step in the second functional, once it is predicted to gain under 4 meV more in the first or 8 meV in the second, and that gain is counted. One that runs out of steps may have up to 50 meV left. The size correction (after Kumagai and Oba) uses a static permittivity of 6.8 to 16.4 by axis.", "Only its likeliest places were calculated, so a lower one may have been missed. Only the nearest neighbours are listed, so longer bonds may be left out.", "The remaining notes are on the crystal's structure and ground state.", "The gap of a halide in r²SCAN is typically 25 to 35% too narrow, by our tests."], "caution": "Some of these results are doubtful; see the notes after them.", "structure": {"cell": {"a": 3.942, "b": 14.403, "c": 5.61}, "sites": [["Sr", "4a", 0, 0.1578, 0], ["Mg", "4a", 0, 0.4156, 0.0532], ["F", "4a", 0, 0.0844, 0.5743], ["F", "4a", 0, 0.2984, 0.2457], ["F", "4a", 0, 0.3384, 0.7684], ["F", "4a", 0, 0.4659, 0.3888]], "relaxed_in": "r²SCAN", "starting_structure": "a measured one from the Crystallography Open Database"}, "values": {"stable_charges": null, "transition_levels": null, "formation_energy_with_fermi_level_at_valence_band_top_eV": null, "formation_energy_with_fermi_level_in_mid_gap_eV": null}, "ground_state": {"method": "r²SCAN", "program": "our DFT code", "energy_above_hull_meV_per_atom": 18, "magnetic_order": "none"}, "notes_on_the_results": {"notes": ["The band edges are HSE06's, by our DFT code, 9.1 eV apart. Aligned by the mean electrostatic potential, HSE06's valence-band top lies 1.08 eV below r²SCAN's, and its conduction-band bottom 0.30 eV above r²SCAN's, whose gap is 7.75 eV with the supercell's settings. Unless it is said below, a deep level stays put while those edges move, so its depth changes by that edge's shift.", "The defect's levels aren't settled, since at a charge of 0 the whole cell rearranged. Started from the same rearrangement, the perfect supercell gains nothing that matters in PBEsol, so the rearrangement is the defect's own, and reaches too far for this cell.", "The study goes on without counting those runs of the defect, so none of the numbers below is settled. That leaves no calculated state at a charge of 0, though one there may be stable. It may lie far lower, so any formation energy below may be far too high, and any charge beyond those that were calculated is a guess. As the Fermi level rises through the gap, the defect's charge goes from +2 to +1, then 0. (+2/+1) lies 7.81 eV above the valence-band top and 1.31 eV below the conduction-band bottom: its electron traps itself on and around one Mg (one with 7 F neighbours). That comes from the closed shell's own orbital, counted from the band edge, which avoids the self-interaction that spreads such a carrier. This level moves with that edge, so HSE06's shift is no part of its depth. In our tests an electron that spreads this far over its neighbours came out up to 1 eV deeper than in HSE06, where that charge often wasn't stable. (+1/0) isn't settled: at a charge of 0, a state that holds its electron may be missing. It isn't known whether the defect can turn negative.", "At a charge of +2, it has 7 F at 1.93 to 2.19 Å. At a charge of +1 the defect has the trapped electron. 27% of its orbital is on one Mg, with 29% in all on two Sr and 27% in all on three F nearby. The Mg's 7 bonds to F, of 1.93 to 2.19 Å, change by between −0.18 and +0.91 Å. The Mg moves 0.47 Å relative to those neighbours.", "Formation energy, not settled: −3.43 eV with the Fermi level in mid-gap (−12.55 eV at the valence-band top and 4.30 eV or less at the conduction-band bottom), under the conditions of growth that favour the defect most, with a chemical potential, counted from the element at 0 K, of 0.00 eV for Mg, in equilibrium with elemental Mg. Under the conditions that favour it least, it costs 9.33 eV more. Where the energy is below zero, the defect would form until it had moved the Fermi level. These energies put the crystal 18 meV per atom above its competing phases of other formulas, which is within the functional's error, so it is taken as level with them, which narrows the chemical potentials' range or fixes them.", "At a charge of +1 the defect can capture a hole from the valence-band top, which frees 7.81 eV. Its luminescence isn't settled, since its levels aren't, so these numbers are only for information. The atoms then move, by 8.8 amu^½ Å in mass-weighted distance, and give 2.69 eV to phonons, so the emission peaks at 5.12 eV. Of that relaxation, 0.78 eV is the correction for the cell's size, mostly for the ions' polarisation beyond it. The motion and its forces are only those within the cell. By the forces that set off that motion, the phonons' mean energy is 37 meV, and so the Huang–Rhys factor is 73. That makes the band 0.74 eV wide at half its height in the cold, and 0.95 eV at 300 K. The two states' parabolas cross 2.4 eV up, which is the classical barrier to capture without light. Any error in HSE06's gap passes into these energies.", "At a charge of 0 at least one starting structure didn't settle, or rearranged the whole cell, and is left out.", "These further numbers aren't settled. A state at a charge of 0 isn't counted, since the whole cell rearranged. If it is counted, then by r²SCAN's own states, at +2 and 0, without the trapped one, (+2/0) lies 0.73 eV below the conduction-band bottom.", "Another form of this crystal is 2 meV per atom lower, so this one may be unstable to a distortion that this supercell can't hold."]}, "run_times": {"this_property": ["Our DFT code, r²SCAN single point (12 atoms, 60 k-points): 10 s on 4 vCPUs (AMD EPYC).", "Our DFT code, HSE06 single point with band energies (12 atoms, 36 k-points, bands at 3 k-points): 34 s on 16 vCPUs (AMD EPYC).", "Our DFT code, r²SCAN single point with band energies (12 atoms, 144 k-points, bands at 4 k-points): 12 s on 4 vCPUs (AMD EPYC).", "Our DFT code, r²SCAN DFPT Γ-point phonons, permittivity and Born charges with their ground state (12 atoms, 60 k-points, further k-points of its own for the field's response): 22 s on 16 vCPUs (AMD EPYC).", "pydefect, finite-size charge corrections, 12 runs: 2 to 3 s each on 4 vCPUs, summing to 27 s.", "Its runs, timed or not, include those on the perfect crystal, and any on an element, but not those behind its hull of competing phases."]}}